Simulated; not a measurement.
{"material": "Cr(110) on LaInO₃(001) (orthorhombic perovskite structure)", "family": "metal films on oxides and halides", "design": {"metal": "Cr(110)", "substrate": "LaInO3(001)"}, "interface": "Cr(110) on LaInO₃(001) (orthorhombic perovskite structure)", "metal_structure": "bcc", "model": "A clean film on a clean face, at 0 K. It is strained to a common cell with at least six of its atoms to a layer, and never to a smaller one or a multiple of that, even where the two lattices match, so it usually meets the face at many different sites. The work of adhesion is the work to part them, or twice the metal's surface energy if that is less. The contact angle follows from it by the Young–Dupré equation.", "method": "r²SCAN+rVV10 with PAW at 450 eV, in our DFT code. The learned potential PET-MAD searched for the face's reconstruction and the film's placing, and DFT relaxed the lowest that it found, with the ceramic's lower half held and the film's outer layers rigid. There is no dipole correction. Each material's crystal and surface energy, and an insulator's band edges, were calculated once beforehand, and aren't among this design's timed runs.", "check_against_measurements": {"summary": "The work of adhesion was compared with published wetting, mostly read at second hand (Harding 1970, Ogino 1973, Li 1992, Gladkikh 2015, and others). Nearly all is of liquid drops, whose works were divided by 0.78, the median ratio of the liquids' measured tensions to the calculated surface energies. On 46 pairs, changes were 0.73 J/m² off, against 0.84 for predicting none, but changes of substrate alone were no better than predicting none, and Fe, Co and Ni on silica came out about 1 J/m² too low. So the least change is supported only for a change of metal. A single contact angle, fitted to all pairs, does better, at 0.60. Pairs that reacted in the laboratory were left out, though some are allowed here, such as Ti on MgO. The angle was not scored, and the height and the barrier are unchecked. Three pairs that were found later, on Y₂O₃ and BaTiO₃, were missed by 0.4 to 0.6 J/m², and leave those figures nearly as they are. Only 16 of the listed crystals were compared, so the rest are unchecked, as are films of Sb, Bi and compounds.", "properties": {"work of adhesion": {"bar": "missed, with an error in a change of 0.73 J/m² where at most 0.45 was allowed, and 73% of signs right where 80% were needed", "least_change_taken_as_resolved": "0.8 J/m²"}}, "failed": {"a work of adhesion's change between two substrates": "an error in a change of 0.68 J/m², against a bar of 0.45 and 0.60 for predicting no change"}}, "warnings": ["A barrier below about 1 eV may be no barrier at all, since r²SCAN's Fermi level stops near its own conduction edge, which lies up to 0.8 eV below HSE06's.", "This method makes chromium far too magnetic, with 2.4 to 2.8 μB inside test films and a lattice constant of 2.945 Å in our DFT code, and 2.7 μB and 2.950 Å for the crystal in VASP, against a measured 0.62 μB and 2.884 Å (as quoted by Harris-Lee et al. 2021, arXiv:2103.02532). Held nonmagnetic, in cells of other strains, its surface energy was a quarter higher, and its work to part about 0.1 J/m² higher on three oxides and 1.0 higher on one nitride. So its values needn't be real chromium's.", "The pair was screened for reactions by a potential with no spin, which can miss this metal's."], "work_of_adhesion_J_per_m2": 2.99, "work_to_part_J_per_m2": 2.99, "work_to_part_before_sides_relax_J_per_m2": 6.0, "work_to_part_by_PET_MAD_J_per_m2": 3.05, "given_back_as_sides_relax_J_per_m2": {"film": 0.1, "ceramic": 2.91}, "contact_angle_degrees": 93, "metal_surface_energy_J_per_m2": 3.13, "ceramic_surface_energy_mean_of_both_faces_J_per_m2": 1.44, "first_layer_above_highest_ceramic_atom_angstrom": 1.17, "first_layer_to_nearest_ceramic_atom": {"Cr–O": {"least_angstrom": 1.88, "mean_angstrom": 2.17, "film_atoms": 8, "film_atoms_near_the_least": 7, "near_means_within_angstrom": 0.35}, "Cr–La": {"least_angstrom": 3.02, "mean_angstrom": 3.47, "film_atoms": 8, "film_atoms_near_the_least": 3, "near_means_within_angstrom": 0.35}, "Cr–In": {"least_angstrom": 2.85, "mean_angstrom": 3.25, "film_atoms": 8, "film_atoms_near_the_least": 6, "near_means_within_angstrom": 0.35}}, "in_the_top_angstrom_of_a_cell_of_the_bare_face": "3 O, 2 La and 2 In", "area_angstrom2": 48.8, "film_principal_strains": [0.0075, -0.0133], "angle_as_laid_between_film_shortest_in_plane_bond_and_face_shortest_repeat_degrees": 54.2, "k_mesh": [4, 3, 1], "electron_barrier_with_HSE06_edges_eV": 0.71, "ceramic_HSE06_gap_on_its_mesh_eV": 4.39, "barrier_range_over_the_middle_atoms_eV": 0.51, "barrier_definition": "The bulk's HSE06 conduction edge, lined up on the electrostatic potential at the slab's middle atoms, less the slab's r²SCAN+rVV10 Fermi level. The range is the span of those atoms' line-ups. That span is between single sites of a thin, relaxed slab, and isn't the mean's error. In 173 test designs the innermost atoms alone moved the mean by at most about 0.25 eV.", "bulk_HSE06_and_r2SCAN_edges_seconds_on_16_CPUs": 162, "crystals": ["LaInO₃ is indexed in Pnma, with a = 5.934 Å, b = 8.219 Å, c = 5.718 Å, as DFT relaxed it. It started from the Crystallography Open Database's entry 2013696, which PET-MAD relaxed first."], "structure_relaxed_by_PET_MAD": {"cell_angstrom": [[5.934, 0.0, 0.0], [0.0, 8.219, 0.0], [0.0, 0.0, 29.037]], "elements": ["O", "O", "O", "La", "In", "In", "La", "O", "O", "O", "O", "O", "O", "La", "In", "In", "La", "O", "O", "O", "O", "O", "O", "La", "In", "In", "La", "O", "O", "O", "O", "O", "O", "La", "In", "In", "La", "O", "O", "O", "Cr", "Cr", "Cr", "Cr", "Cr", "Cr", "Cr", "Cr", "Cr", "Cr", "Cr", "Cr", "Cr", "Cr", "Cr", "Cr", "Cr", "Cr", "Cr", "Cr", "Cr", "Cr", "Cr", "Cr", "Cr", "Cr", "Cr", "Cr", "Cr", "Cr", "Cr", "Cr"], "positions_angstrom": [[3.783, 4.197, 5.5], [3.782, 8.13, 5.5], [0.314, 2.054, 5.646], [2.743, 6.163, 6.271], [5.682, 0.082, 6.353], [5.682, 4.025, 6.353], [2.694, 2.054, 6.011], [0.272, 6.164, 6.522], [1.663, 3.704, 7.445], [1.662, 0.404, 7.445], [4.843, 3.756, 8.256], [4.842, 0.353, 8.255], [3.23, 6.164, 8.518], [0.292, 2.054, 9.151], [2.946, 0.009, 9.166], [2.946, 4.099, 9.167], [5.645, 6.164, 9.259], [2.681, 2.054, 9.793], [1.177, 4.597, 10.318], [1.177, 7.732, 10.318], [4.12, 4.607, 10.934], [4.108, 7.736, 10.944], [5.651, 2.054, 11.517], [2.648, 6.16, 11.924], [5.887, -0.006, 12.038], [5.882, 4.116, 12.042], [3.208, 2.033, 12.194], [0.244, 6.161, 12.609], [1.683, 3.62, 13.347], [1.667, 0.474, 13.357], [4.587, 3.599, 13.761], [4.604, 0.463, 13.779], [3.321, 6.159, 14.167], [6.158, 2.068, 14.688], [2.936, -0.141, 15.158], [2.942, 4.205, 15.123], [5.607, 6.236, 14.854], [4.512, 2.118, 16.453], [0.142, 4.316, 16.362], [0.004, 8.21, 16.344], [1.572, 3.489, 17.516], [1.497, 7.655, 17.499], [4.576, 3.654, 17.55], [4.558, 7.485, 17.604], [3.121, 5.704, 17.601], [2.964, 1.586, 17.462], [0.102, 5.623, 17.764], [-0.025, 1.436, 17.659], [1.577, 5.631, 19.499], [1.548, 1.521, 19.5], [4.5, 5.625, 19.538], [4.502, 1.523, 19.482], [3.012, 3.567, 19.5], [3.034, 7.718, 19.521], [0.055, 3.555, 19.506], [0.075, 7.7, 19.546], [1.544, 3.58, 21.454], [1.544, 7.689, 21.454], [4.511, 3.58, 21.454], [4.511, 7.689, 21.454], [3.027, 5.634, 21.454], [3.027, 1.525, 21.454], [0.06, 5.634, 21.454], [0.06, 1.525, 21.454], [1.544, 5.634, 23.537], [1.544, 1.525, 23.537], [4.511, 5.634, 23.537], [4.511, 1.525, 23.537], [3.027, 3.58, 23.537], [3.027, 7.689, 23.537], [0.06, 3.58, 23.537], [0.06, 7.689, 23.537]]}, "structure_relaxed_by_DFT": {"cell_angstrom": [[5.934, 0.0, 0.0], [0.0, 8.219, 0.0], [0.0, 0.0, 29.037]], "elements": ["O", "O", "O", "La", "In", "In", "La", "O", "O", "O", "O", "O", "O", "La", "In", "In", "La", "O", "O", "O", "O", "O", "O", "La", "In", "In", "La", "O", "O", "O", "O", "O", "O", "La", "In", "In", "La", "O", "O", "O", "Cr", "Cr", "Cr", "Cr", "Cr", "Cr", "Cr", "Cr", "Cr", "Cr", "Cr", "Cr", "Cr", "Cr", "Cr", "Cr", "Cr", "Cr", "Cr", "Cr", "Cr", "Cr", "Cr", "Cr", "Cr", "Cr", "Cr", "Cr", "Cr", "Cr", "Cr", "Cr"], "positions_angstrom": [[3.783, 4.197, 5.5], [3.782, 8.13, 5.5], [0.314, 2.054, 5.646], [2.743, 6.163, 6.271], [5.682, 0.082, 6.353], [5.682, 4.025, 6.353], [2.694, 2.054, 6.011], [0.272, 6.164, 6.522], [1.663, 3.704, 7.445], [1.662, 0.404, 7.445], [4.843, 3.756, 8.256], [4.842, 0.353, 8.255], [3.23, 6.164, 8.518], [0.292, 2.054, 9.151], [2.946, 0.009, 9.166], [2.946, 4.099, 9.167], [5.645, 6.164, 9.259], [2.681, 2.054, 9.793], [1.177, 4.597, 10.318], [1.177, 7.732, 10.318], [4.122, 4.621, 10.916], [4.111, 7.736, 10.93], [5.657, 2.063, 11.479], [2.659, 6.168, 11.933], [5.886, 0.003, 12.029], [5.881, 4.12, 12.037], [3.2, 2.043, 12.177], [0.254, 6.166, 12.61], [1.687, 3.635, 13.333], [1.668, 0.469, 13.326], [4.566, 3.604, 13.706], [4.597, 0.503, 13.724], [3.317, 6.196, 14.184], [6.129, 2.086, 14.685], [2.951, -0.076, 15.1], [2.962, 4.218, 15.078], [5.666, 6.244, 14.861], [4.498, 2.179, 16.427], [0.087, 4.345, 16.307], [0.005, 8.267, 16.295], [1.503, 3.528, 17.536], [1.469, 7.638, 17.533], [4.534, 3.665, 17.586], [4.538, 7.555, 17.624], [3.017, 5.635, 17.603], [2.994, 1.512, 17.464], [0.092, 5.62, 17.789], [-0.061, 1.456, 17.673], [1.548, 5.601, 19.722], [1.527, 1.491, 19.684], [4.487, 5.599, 19.734], [4.477, 1.496, 19.715], [3.009, 3.533, 19.68], [3.004, 7.665, 19.687], [0.039, 3.522, 19.724], [0.053, 7.665, 19.745], [1.528, 3.546, 21.81], [1.528, 7.655, 21.81], [4.495, 3.546, 21.81], [4.495, 7.655, 21.81], [3.011, 5.6, 21.81], [3.011, 1.491, 21.81], [0.044, 5.6, 21.81], [0.044, 1.491, 21.81], [1.528, 5.6, 23.892], [1.528, 1.491, 23.892], [4.495, 5.6, 23.892], [4.495, 1.491, 23.892], [3.011, 3.546, 23.892], [3.011, 7.655, 23.892], [0.044, 3.546, 23.892], [0.044, 7.655, 23.892]]}, "notes_on_the_results": {"warnings": ["The ceramic's top, from which the height is taken, is at its highest O, and 0.68 Å above the bare face's. Of the atoms in its outer 1 Å, 3 of 3 O have risen by 0.54 to 0.83 Å, 2 of 2 In have risen by 0.18 to 0.20 Å and 2 of 2 La have sunk by 0.13 to 0.55 Å.", "Relaxed from where they part, the two sides would give 3.22 J/m². The work to part is less, since a side lies lower when it's relaxed as it was first made.", "The ceramic itself would cleave for less than the work of adhesion, at 2.87 J/m²."]}, "run_times": ["search of a film's placings with PET-MAD (72 atoms): 96 s on 16 vCPUs (AMD EPYC).", "r²SCAN+rVV10 relaxation of a slab in our DFT code, 7 runs (32 to 72 atoms): 32 to 1,153 s each on 16 vCPUs (AMD EPYC, Intel Xeon).", "r²SCAN+rVV10 levels of a slab in our DFT code (72 atoms): 115 s on 16 vCPUs (Intel Xeon)."]}